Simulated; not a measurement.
{"formula": "La3SnO6", "space_group": "R-3", "property": "effective masses", "method": {"name": "r²SCAN without spin–orbit coupling or phonons, as the bare bands' conductivity masses, averaged over each edge's carriers at 300 K", "program": "The DFT code and BoltzTraP2 26.3.1"}, "notes": ["A carrier's mass is the harmonic mean over directions.", "The distance to the next band is the least at one k-point, among the states within 0.1 eV of the edge.", "Spin–orbit coupling on its heavy atoms can change the masses markedly.", "Coordinates of k are in the reciprocal axes of the conventional cell.", "The remaining notes are on the crystal's structure and ground state.", "The gap in r²SCAN is typically 20 to 30% too narrow, by our tests."], "caution": "Some of these results are doubtful; see the notes after them.", "structure": {"cell": {"a": 10.299, "c": 11.44}, "sites": [["La", "18f", 0.0394, 0.2662, 0.203], ["Sn", "3a", 0, 0, 0], ["Sn", "3b", 0, 0, 0.5], ["O", "18f", 0.0274, 0.1756, 0.8899], ["O", "18f", 0.0363, 0.2359, 0.4068]], "relaxed_in": "r²SCAN", "starting_structure": "a calculated one from the Alexandria database"}, "values": {"electron_mass_mₑ": 4.4, "electron_masses_by_direction_mₑ": {"in the ab plane": 13, "along c": 1.9}, "electron_density_of_states_mass_mₑ": 8.0, "effective_density_of_conduction_states_at_300_K_per_cm3": 5.7e+20, "conduction_bottom_at": "near k = (0.03, 0.01, 0.44)", "distance_to_the_next_conduction_band_eV": 0.24, "hole_mass_mₑ": 11, "hole_masses_by_direction_mₑ": {"in the ab plane": 11, "along c": 10}, "hole_density_of_states_mass_mₑ": 11, "effective_density_of_valence_states_at_300_K_per_cm3": 8.6e+20, "valence_top_at": "zone-boundary point k = (0, 1, 0.5)", "distance_to_the_next_valence_band_eV": 1.57}, "ground_state": {"method": "r²SCAN", "program": "dft", "energy_above_hull_meV_per_atom": 104, "magnetic_order": "none"}, "notes_on_the_results": {"on_the_method": {"known_error": "We have no test on bands as narrow as its electrons' and holes', whose masses depend strongly on the functional, and whose real carriers often hop as small polarons."}}, "run_times": {"this_property": ["r²SCAN single point with band energies, 5 runs (20 atoms, 32 k-points): from 15 s (bands at 32 k-points) to 50 s (bands at 320 k-points) on 16 vCPUs (AMD EPYC), summing to 2.9 min.", "r²SCAN single point with band energies (20 atoms, 32 k-points, bands at 1 k-point): 6 s on 4 vCPUs (AMD EPYC).", "BoltzTraP2, band interpolation and Boltzmann transport (20 atoms, 3 bands, 340 irreducible k-points): 3 s on 4 vCPUs (AMD EPYC).", "Together these used 46 vCPU-minutes."]}}